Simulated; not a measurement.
{"formula": "BaGa4O7", "space_group": "Pmn2_1", "property": "point defect", "of": {"defect": "La on Ba's site"}, "method": {"name": "HSE06 supercell at one k-point, with the atoms held where r²SCAN left them after a search in PBEsol, and corrected for its size", "program": "VASP 6.6.1, with our DFT code for the band gap and the permittivities, and pydefect 0.10.1 for the correction"}, "notes": ["Charges from +1 to −1 were calculated, in a supercell of 96 atoms whose images lie 10.5 Å apart. There, at one mean-value k-point, away from Γ, VASP relaxed eleven defect structures with PBEsol, and then, with r²SCAN, the best at each charge that the defect held. A relaxation stops, often at its first step in the second functional, once it is predicted to gain under 4 meV more in the first or 8 meV in the second, and that gain is counted. One that runs out of steps may have up to 50 meV left. The size correction (after Kumagai and Oba) uses a static permittivity of 10.8 to 15.2 by axis.", "Only the nearest neighbours are listed, so longer bonds may be left out.", "The remaining notes are on the crystal's structure and ground state.", "The gap in r²SCAN is typically 20 to 30% too narrow, by our tests."], "caution": "Some of these results are doubtful; see the notes after them.", "structure": {"cell": {"a": 13.109, "b": 5.237, "c": 4.985}, "sites": [["Ba", "2a", 0, 0.1772, 0], ["Ga", "4b", 0.1172, 0.6782, 0.4955], ["Ga", "4b", 0.249, 0.1871, 0.4841], ["O", "2a", 0, 0.8244, 0.3799], ["O", "4b", 0.1265, 0.7232, 0.8597], ["O", "4b", 0.1282, 0.3399, 0.4109], ["O", "4b", 0.2319, 0.8505, 0.3551]], "relaxed_in": "r²SCAN", "starting_structure": "a calculated one from the Alexandria database"}, "values": {"host_band_gap_eV": 4.58, "stable_charges": [1, 0], "transition_levels": [{"charges": "+1/0", "above_valence_band_eV": 4.55, "below_conduction_band_eV": 0.03, "kind": "shallow donor"}]}, "ground_state": {"method": "r²SCAN", "program": "our DFT code", "energy_above_hull_meV_per_atom": 37, "magnetic_order": "none"}, "notes_on_the_results": {"notes": ["VASP then ran HSE06 on two of the defect's structures and on the perfect cell, with the atoms held. Those are the states that were stable in r²SCAN or might become so, with any other spin that lay lowest in PBEsol but that neither of the two could hold, and the hybrid hasn't tested any other charge. The valence-band top is the perfect cell's highest level, moved by r²SCAN's step from its k-point to the true top, and the gap of 4.6 eV is HSE06's by our DFT code.", "As the Fermi level rises through the gap, the defect's charge goes from +1 to 0. (+1/0) is shallow: no deeper state of its electron was found, and a hydrogen-like model with a calculated band mass of 0.36 free-electron masses binds it by roughly 0.031 eV. No negative state was found to be stable in the gap (though the crossing (+1/−1) lies only 0.10 eV inside the conduction band).", "Counting from the valence-band top, the study from r²SCAN's energies, in the same gap, has (+1/−1) at 4.51 eV.", "At a charge of +1, it has 5 O at 2.29 to 2.53 Å, where Ba had 5 O at 2.65 to 2.98 Å, and lies 0.4 Å off the site.", "Where La has a partly filled d or f shell, its levels are less sure, since its structures and spins come from semilocal functionals, and a hybrid too can misplace such a shell. At a charge of −1 the extra electrons spread widely from each of the search's usual starting structures that settled in PBEsol, whose conduction band lies too low. So four distorted starting structures were relaxed again at a k-point where that band lies 0.77 eV higher. The lowest structure that kept those electrons localised was relaxed in r²SCAN at the usual k-point, and kept them there too.", "A shallow level's depth isn't the hybrid's own, since the model takes its mass and permittivity from the study in r²SCAN. HSE06 often makes so wide a gap too narrow, by a few tenths of an eV or, in the widest, by over 2 eV, so levels may lie further from one edge or both than is given, and one just inside the true gap may be missed.", "The remaining notes are on the crystal's structure and ground state.", "The crystal lies 37 meV per atom above another structure of this formula, one built by analogy with a form of BaFe₄O₇, in space group P6_3/m."], "on_the_method": {"known_error": "Twenty donors' levels were 0.13 eV from measured ones on average, but the eight deeper than 0.1 eV were 0.3 off and the worst 1.2."}}, "run_times": {"this_property": ["Our DFT code, r²SCAN single point (24 atoms, 32 k-points): 17 s on 4 vCPUs (AMD EPYC).", "Our DFT code, HSE06 single point (24 atoms, 18 k-points): 84 s on 16 vCPUs (AMD EPYC).", "Our DFT code, r²SCAN single point with band energies (24 atoms, 64 k-points, bands at 4 k-points): 24 s on 4 vCPUs (AMD EPYC).", "Our DFT code, r²SCAN DFPT Γ-point phonons, permittivity and Born charges with their ground state (24 atoms, 32 k-points, further k-points of its own for the field's response): 2.0 min on 16 vCPUs (AMD EPYC).", "pydefect, finite-size charge corrections, 15 runs: 2 to 3 s each on 4 vCPUs (AMD EPYC), summing to 37 s.", "Its runs, timed or not, include those on the perfect crystal, and the semilocal search for the defect's structures."]}}